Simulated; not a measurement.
{"formula": "BaAu2Zn2", "space_group": "P4/nmm", "property": "orbital make-up of the electronic states", "method": {"name": "r²SCAN, with Löwdin's projections of the states", "program": "our DFT code", "known_error": "In our tests on 61 crystals, our DFT code and VASP agreed within 0.05 eV on a centre and 1 point on a share nine times in ten, but another choice of orbitals often changes a share by 10 to 60% of itself, and typically moves a centre by 0.1 eV, or by 0.3 for an early metal's d and 0.7 for a metal's p."}, "notes": ["Our DFT code projects the states on free atoms' orbitals, made orthogonal by Löwdin's method, and our own script averages over energy, so counts and shares are approximate.", "A shell's centre is the mean energy of the middle 80% of its filled states, over all its element's atoms, and its marks are the means around their 10% and 90% points. Its count includes its share of the bonds, so a formally empty shell has one too.", "In our tests against measurement (in arXiv:1505.05245 and arXiv:2007.11150), r²SCAN put the d states of Zn and Cd 1.6 to 3.2 eV too high.", "Energies are from the Fermi level, and states are counted down to −12 eV, or −17 for Ba 5p and Zn 3d. A shell may have gaps between its marks, so its centre is a mean and needn't be a level. Weight in a distant band can pull a mark far out, and the centre too.", "Densities of states are of both spins, and are converged to about 5%, except beside narrow peaks and in dips. Those at the Fermi level are averaged over about 0.1 eV, so beside a steep edge they take in its tail.", "The empty d shell of Ba is projected on for the shares, and not for the counts.", "The d shell of Ba is wide enough to take in part of the neighbours' states, so its weight at the Fermi level can be too high.", "These states are calculated without spin–orbit coupling, which would split Au 5d and Ba 5p."], "caution": "Some of these results are doubtful; see the notes after them.", "values": {"filled_shells": {"Ba 5p": {"electrons_per_atom": 6.0, "centre_eV": -13.8, "lower_mark_eV": -13.9, "upper_mark_eV": -13.5}, "Au 5d": {"electrons_per_atom": 9.8, "centre_eV": -4.71, "lower_mark_eV": -6.1, "upper_mark_eV": -3.9}, "Zn 3d": {"electrons_per_atom": 10.0, "centre_eV": -7.51, "lower_mark_eV": -7.7, "upper_mark_eV": -6.9}}, "states_at_the_fermi_level_per_eV_per_atom": 0.39, "mean_states_per_eV_per_atom_in_ranges_from_the_fermi_level": {"−1.5 to 0 eV": 0.3, "−0.3 to 0 eV": 0.45, "0 to 0.3 eV": 0.41, "0 to 1.5 eV": 0.5}, "shares_at_the_fermi_level_percent": {"Ba 5d": 30, "Au 5d": 5, "the rest": 65}, "states_at_the_fermi_level_per_eV_per_atom_of_its_element": {"Ba 5d": 0.59, "Au 5d": 0.049, "Zn 3d": 0.004}}, "structure": {"origin_choice": 2, "cell": {"a": 4.755, "c": 10.03}, "sites": [["Ba", "2c", 0.25, 0.25, 0.2456], ["Au", "2a", 0.75, 0.25, 0], ["Au", "2c", 0.25, 0.25, 0.6193], ["Zn", "2b", 0.75, 0.25, 0.5], ["Zn", "2c", 0.25, 0.25, 0.8834]], "relaxed_in": "r²SCAN", "starting_structure": "a calculated one from the Open Quantum Materials Database"}, "ground_state": {"method": "r²SCAN", "program": "our DFT code", "energy_above_hull_meV_per_atom": 14, "magnetic_order": "none"}, "notes_on_the_results": {"notes": ["Within 1.5 eV of the Fermi level the density of states, per eV and atom and averaged over about 0.1 eV, is highest (0.64) at +0.70 eV. Within 1.5 eV of the Fermi level it is lowest (0.21) at −1.30 eV.", "The rest of the states lies in shells that aren't named, such as most elements' outer s, or in no orbital, as between the atoms. At the Fermi level it is so large that the named shells are a poor description. Most metals' empty p shells aren't projected on, so their neighbours' counts and shares take in part of that weight."]}, "run_times": {"this_property": ["Our DFT code, r²SCAN single point with density of states, 2 runs (10 atoms, 256 k-points, 1,372-point k-mesh for the density of states): 21 to 25 s each on 16 vCPUs (AMD EPYC).", "Of these, the runs added for the analysis of the shells (methods run: r²SCAN) used 5.6 vCPU-minutes.", "Of these, the runs added for the analysis of the Fermi level (methods run: r²SCAN) used 6.7 vCPU-minutes.", "A calculation may also rest on runs that weren't added for it."]}}